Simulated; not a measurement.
{"formula": "Ta2W2O11", "space_group": "R-3m", "property": "Seebeck coefficient against doping and temperature", "of": {"carriers": "electrons"}, "method": {"name": "Boltzmann equation at a constant relaxation time, on HSE06's bands with spin–orbit coupling, as our own script fitted them to its levels and r²SCAN's", "program": "The DFT code and BoltzTraP2 26.3.1", "known_error": "In our only tests with gaps over 1 eV in r²SCAN, on three oxides and TiCoSb, whose gaps reach 2.2 eV, it fell short of all 14 measured coefficients, typically by a third. Our checks add no k-points between the lines that a note describes, so a value can occasionally be off by several times what they show, above all where many bands cross near an edge, as in a supercell."}, "notes": ["Each mass is that of one parabolic band with as many electrons and the same conductivity or Seebeck coefficient.", "The values without an axis are for grains of all orientations side by side.", "While one sign of carrier conducts, the coefficient depends on how the relaxation time changes with energy, and not on its length. The second set of values has scattering in proportion to the density of states, which in doped crystals missed measurements by more, nearly always falling short, and sometimes had the wrong sign.", "Doping only moves the Fermi level in the static crystal's bands, which is crude at 10²¹ per cm³. Phonon drag and polarons are left out, and whether the crystal can be so doped or so heated isn't calculated.", "The remaining notes are on the crystal's structure and ground state.", "In a wide-gap oxide of Ti, V, Nb, Ta, Mo or W, the gap in r²SCAN+rVV10 is typically 0 to 15% below the measured edge of absorption, by our tests.", "With spin–orbit coupling a gap in r²SCAN+rVV10 is usually too narrow, so it needn't be nearer the real one than the gap without."], "caution": "Some of these results are doubtful; see the notes after them.", "structure": {"cell": {"a": 5.644, "c": 24.981}, "sites": [["Ta", "6c", 0, 0, 0.1271], ["W", "6c", 0, 0, 0.3843], ["O", "6c", 0, 0, 0.3153], ["O", "9d", 0.5, 0, 0.5], ["O", "18h", 0.1611, 0.8389, 0.0754]], "relaxed_in": "r²SCAN+rVV10", "starting_structure": "a calculated one from the Open Quantum Materials Database"}, "values": {"net_doping_per_cm3": [1e+18, 1e+19, 1e+20, 1e+21], "seebeck_coefficient_microvolt_per_K": {"300 K": [-460, -266, -105, -39], "600 K": [-563, -366, -185, -86], "900 K": [-638, -441, -254, -126]}, "seebeck_coefficient_with_scattering_by_density_of_states_microvolt_per_K": {"300 K": [-405, -212, -55, 6], "600 K": [-493, -296, -114, -3], "900 K": [-551, -354, -164, -30]}, "seebeck_coefficient_by_axis_microvolt_per_K": {"a": {"300 K": [-462, -268, -108, -40], "600 K": [-568, -371, -190, -89], "900 K": [-644, -447, -259, -130]}, "c": {"300 K": [-448, -254, -82, -29], "600 K": [-528, -331, -144, -40], "900 K": [-584, -386, -195, -56]}}, "conductivity_over_relaxation_time_1e18_per_ohm_m_s": {"300 K": [0.038, 0.37, 3.3, 19], "600 K": [0.032, 0.31, 2.9, 19], "900 K": [0.026, 0.26, 2.5, 18]}, "conductivity_over_relaxation_time_by_axis_1e18_per_ohm_m_s": {"a": {"300 K": [0.049, 0.48, 4.4, 27], "600 K": [0.042, 0.42, 3.9, 27], "900 K": [0.036, 0.35, 3.4, 26]}, "c": {"300 K": [0.016, 0.15, 1.2, 3.3], "600 K": [0.011, 0.11, 0.89, 3.1], "900 K": [0.0074, 0.073, 0.64, 2.7]}}, "fermi_level_above_the_conduction_band_bottom_eV": {"300 K": [-0.07, -0.01, 0.09, 0.31], "600 K": [-0.21, -0.09, 0.05, 0.29], "900 K": [-0.38, -0.2, 0.0, 0.26]}, "conductivity_mass_in_electron_masses": {"300 K": [0.75, 0.76, 0.84, 1.5], "600 K": [0.89, 0.9, 0.97, 1.5], "900 K": [1.1, 1.1, 1.1, 1.6]}, "seebeck_mass_in_electron_masses": {"300 K": [0.77, 0.78, 0.82, 1.3], "600 K": [0.86, 0.86, 0.91, 1.5], "900 K": [1.0, 1.0, 1.1, 1.6]}, "highest_power_factor_over_relaxation_time_1e10_W_per_m_K2_s": {"300 K": 3.8, "600 K": 14, "900 K": 29}, "doping_at_that_power_factor_per_cm3": {"300 K": 6e+19, "600 K": 1e+21, "900 K": 1e+21}, "seebeck_coefficient_at_that_power_factor_microvolt_per_K": {"300 K": -131, "600 K": -86, "900 K": -126}, "with_a_coefficient_of_at_least_100_microvolt_per_K": {"highest_power_factor_over_relaxation_time_1e10_W_per_m_K2_s": {"600 K": 11}, "doping_at_that_power_factor_per_cm3": {"600 K": 5e+20}, "seebeck_coefficient_at_that_power_factor_microvolt_per_K": {"600 K": -100}}, "gap_of_these_bands_eV": 4.2}, "ground_state": {"method": "r²SCAN+rVV10", "program": "dft", "energy_above_hull_meV_per_atom": 58, "magnetic_order": "none"}, "notes_on_the_results": {"notes": ["The bands are r²SCAN's, corrected by a fit to HSE06's own levels at 35 k-points. Near the edges the fit misses a point that is left out of it by about 3 meV, on average.", "The bands have a gap of 4.20 eV, against a gap of 3.21 eV in r²SCAN with spin–orbit coupling.", "Within 0.3 eV of their bottom, the conduction bands have minima at Γ (one valley) and at Γ (one valley, 0.24 eV higher).", "The sums count the calculated bands' states within 1.2 eV of the band edges, with BoltzTraP2's limit on the Fermi function's argument (fd._FD_XMAX) set to 60. For the second set, our script finds the mean squared velocity at each energy in bins of 0.005 meV, on up to eight randomly shifted k-meshes.", "BoltzTraP2 interpolated the bands from 319 k-points that symmetry leaves distinct, and misses further points near the edges by about 1 meV. The crystal's lattice planes lie up to 8.3 Å apart, so each k-point near a band edge was put on a line of 16 across the zone, at right angles to those planes. As a check, the sums were repeated with lines of half as many, and with a Fourier series that is smoother from one line to the next, each time with other random shifts. That changes the given tables of Seebeck coefficients and conductivities by 1% or less, with a coefficient's size taken as at least 86 μV/K and at most 500.", "The highest power factor is sought among the dopings of 10¹⁷ to 10²¹ per cm³ that give the coefficient the carriers' own sign, and leave the Fermi level within 0.5 eV of the gap. At 600 and 900 K it is still rising at one of those limits. At 600 K its coefficient is under 100 μV/K in size, so the carriers' own conduction of heat would leave a poor thermoelectric."]}, "run_times": {"this_property": ["r²SCAN single point, 2 runs (15 atoms): 7 s (49 k-points) and 10 s (196 k-points) on 4 vCPUs (AMD EPYC).", "r²SCAN single point with band energies, 2 runs (15 atoms, 49 k-points): 8 s (bands at 12 k-points) and 11 s (bands at 35 k-points) on 4 vCPUs (AMD EPYC).", "r²SCAN+SOC single point with band energies, 7 runs (15 atoms, 49 k-points): from 7 s (bands at 5 k-points) to 58 s (bands at 97 k-points) on 16 vCPUs, summing to 2.9 min.", "Gaussian-process model of a hybrid's correction to the bands, 3 runs: 1 to 2 s each on 4 vCPUs (AMD EPYC), summing to 4 s.", "HSE06+SOC single point with band energies, 2 runs (15 atoms, 25 k-points, light settings): 2.1 min (bands at 12 k-points) and 2.2 min (bands at 18 k-points) on 16 vCPUs (AMD EPYC).", "BoltzTraP2, band interpolation and Boltzmann transport, 3 runs (15 atoms, 13 bands): from 16 s (319 irreducible k-points) to 20 s (175 irreducible k-points) on 4 vCPUs (AMD EPYC), summing to 56 s.", "BoltzTraP2, band interpolation and search for valleys (15 atoms, 13 bands, 132 irreducible k-points): 2 s on 4 vCPUs (AMD EPYC).", "Together these used 2.0 vCPU-hours."]}}